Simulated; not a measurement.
{"formula": "YSc4Ag5", "space_group": "P4/mmm", "property": "orbital make-up of the electronic states", "method": {"name": "r²SCAN, with Löwdin's projections of the states", "program": "our DFT code", "known_error": "In our tests on 61 crystals, our DFT code and VASP agreed within 0.05 eV on a centre and 1 point on a share nine times in ten, but another choice of orbitals often changes a share by 10 to 60% of itself, and typically moves a centre by 0.1 eV, or by 0.3 for an early metal's d and 0.7 for a metal's p."}, "notes": ["Our DFT code projects the states on free atoms' orbitals, made orthogonal by Löwdin's method, and our own script averages over energy, so counts and shares are approximate.", "A shell's centre is the mean energy of the middle 80% of its filled states, over all its element's atoms, and its marks are the means around their 10% and 90% points. Its count includes its share of the bonds, so a formally empty shell has one too.", "Energies are from the Fermi level, and states are counted down to −12 eV, or −17 for Y 4d and Sc 3d. A shell may have gaps between its marks, so its centre is a mean and needn't be a level. Weight in a distant band can pull a mark far out, and the centre too.", "Densities of states are of both spins, and are converged to about 5%, except beside narrow peaks and in dips. Those at the Fermi level are averaged over about 0.1 eV, so beside a steep edge they take in its tail.", "The rest of the states lies in shells that aren't named, such as most elements' outer s, or in no orbital, as between the atoms. Most metals' empty p shells aren't projected on, so their neighbours' counts and shares take in part of that weight.", "The d shells of Y and Sc are wide enough to take in part of the neighbours' states, so their weight in the filled states and at the Fermi level can be too high."], "values": {"filled_shells": {"Y 4d": {"electrons_per_atom": 2.2, "centre_eV": -1.9, "lower_mark_eV": -5.4, "upper_mark_eV": -0.3}, "Sc 3d": {"electrons_per_atom": 1.8, "centre_eV": -1.75, "lower_mark_eV": -5.4, "upper_mark_eV": -0.2}, "Ag 4d": {"electrons_per_atom": 9.7, "centre_eV": -5.34, "lower_mark_eV": -5.8, "upper_mark_eV": -4.7}}, "states_at_the_fermi_level_per_eV_per_atom": 0.66, "mean_states_per_eV_per_atom_in_ranges_from_the_fermi_level": {"−1.5 to 0 eV": 0.58, "−0.3 to 0 eV": 0.64, "0 to 0.3 eV": 0.79, "0 to 1.5 eV": 1.11}, "shares_at_the_fermi_level_percent": {"Sc 3d": 53, "Y 4d": 13, "Ag 4d": 5, "the rest": 30}, "states_at_the_fermi_level_per_eV_per_atom_of_its_element": {"Y 4d": 0.85, "Sc 3d": 0.88, "Ag 4d": 0.06}}, "structure": {"cell": {"a": 3.453, "c": 17.326}, "sites": [["Y", "1a", 0, 0, 0], ["Sc", "2g", 0, 0, 0.2078], ["Sc", "2g", 0, 0, 0.4027], ["Ag", "1d", 0.5, 0.5, 0.5], ["Ag", "2h", 0.5, 0.5, 0.1149], ["Ag", "2h", 0.5, 0.5, 0.3045]], "relaxed_in": "r²SCAN", "starting_structure": "a calculated one from the Alexandria database"}, "ground_state": {"method": "r²SCAN", "program": "our DFT code", "energy_above_hull_meV_per_atom": 6, "magnetic_order": "none"}, "notes_on_the_results": {"notes": ["Within 1.5 eV of the Fermi level the density of states, per eV and atom and averaged over about 0.1 eV, is highest (2.11) at +0.55 eV. It stays above half of that from +0.33 to +0.72 eV. Within 1.5 eV of the Fermi level it is lowest (0.23) at the lower end of that range."]}, "run_times": {"this_property": ["Our DFT code, r²SCAN single point with density of states (10 atoms, 300 k-points, 1,444-point k-mesh for the density of states): 18 s on 16 vCPUs (AMD EPYC)."]}}